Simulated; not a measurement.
{"formula": "Na2Rh2NpS6", "space_group": "C2/m", "property": "relaxed structure and formation energy", "method": {"name": "r²SCAN", "program": "dft", "known_error": "On compounds of Pa to Cm in our tests, with or without rVV10, it missed over 50 measured formation enthalpies by 0.07 to 0.08 eV per atom and 147 volumes by 2.2% on average."}, "notes": ["A learned potential took the relaxation's first steps, and DFT finished it. No distortion of lower symmetry was looked for, except any that an order of spins or orbitals brings, so the crystal may be unstable against one.", "The hull is built from a list of measured and predicted phases of these elements, in the same method. Most of those were relaxed by a learned potential and then loosely by DFT, which in a few left the potential's cell as it was.", "In our tests the cohesive energies of 22 transition metals missed by 0.4 eV per atom on average, and a compound carries its elements' errors in proportion.", "In our tests the cohesive energies of Th to Cm missed by up to 1 eV per atom.", "A label such as S1 counts that element's sites, in the structure's order.", "The formation energy is relative to bcc Na, fcc Rh, α-Np and orthorhombic S₈.", "Our list of phases has no other structure of this formula, so none was compared.", "A partly filled 5f shell has several states in r²SCAN, and a calculation can end in one that is up to 0.1 eV per atom above the lowest, with another gap and another ranking of the magnetic orders.", "The moments on neptunium are the spins alone, without the orbital moment, which opposes the spin and is usually as large or larger. The real moments on neptunium, and their order, may be quite different, or they may vanish.", "Neptunium has no stable isotope, so this crystal is radioactive.", "r²SCAN can choose the wrong magnetic order, or give one to a crystal that really has none."], "caution": "Some of these results are doubtful; see the notes after them.", "structure": {"cell": {"a": 6.098, "b": 10.859, "c": 7.116, "beta": 106.36}, "sites": [["Na", "4g", 0, 0.1596, 0], ["Rh", "4h", 0, 0.3339, 0.5], ["Np", "2c", 0, 0, 0.5], ["S", "4i", 0.3011, 0, 0.2914], ["S", "8j", 0.2473, 0.1853, 0.704]], "relaxed_in": "r²SCAN", "before_relaxation": {"source": "a calculated one from the Alexandria database", "space_group": "C2/m", "cell": {"a": 6.091, "b": 10.723, "c": 7.211, "beta": 105.84}, "sites": [["Na", "4g", 0, 0.1604, 0], ["Rh", "4h", 0, 0.3335, 0.5], ["Np", "2c", 0, 0, 0.5], ["S", "4i", 0.2983, 0, 0.2931], ["S", "8j", 0.2463, 0.1829, 0.7044]]}}, "values": {"formation_energy_eV_per_atom": -1.22, "energy_above_hull_meV_per_atom": 17, "cohesive_energy_eV_per_atom": 4.41, "band_gap_eV": 0.87, "gap_is_direct": false, "least_direct_gap_eV": 0.93, "density_g_per_cm3": 5.0, "volume_Å3_per_atom": 20.55, "magnetic_order": "antiferromagnetic", "kind_of_order_is_decided_in_this_method": false, "net_moment_μB_per_formula_unit": 0.0, "dimensions_of_bonding": 3, "is_polar": false, "nearest_neighbours_Å": {"Rh–S": 2.4, "Np–S": 2.67, "Na–S": 2.8}, "neighbours": {"Na": "6 S (2 at 2.80, 2 at 2.92 and 2 at 2.93 Å)", "Rh": "6 S (2 at 2.40, 2 at 2.41 and 2 at 2.43 Å) [RhS₆ octahedron, angles 84 to 98°]", "Np": "6 S (2 at 2.67 and 4 at 2.68 Å) [NpS₆ octahedron, angles 83 to 97°]", "S1": "2 Rh at 2.43 Å, 1 Np at 2.67 Å and 2 Na at 2.92 Å", "S2": "2 Rh at 2.40 and 2.41 Å (95° apart), 1 Np at 2.68 Å and 2 Na at 2.80 and 2.93 Å"}, "shortest_distances_of_other_pairs_Å": {"Na–Na": 3.47, "Rh–Np": 3.54, "Rh–Rh": 3.55, "Na–Np": 3.96, "Na–Rh": 3.98}, "lowest_mixture_of_other_formulas": [{"formula": "Na2NpS3", "space_group": "C2/m", "share_of_atoms": 0.545, "formation_energy_eV_per_atom": -1.746, "structure_is_by_analogy": true}, {"formula": "Rh2S3", "space_group": "Pbcn", "share_of_atoms": 0.455, "formation_energy_eV_per_atom": -0.626, "structure_is_from": "the Materials Project"}], "energy_above_that_mixture_meV_per_atom": 17}, "notes_on_the_results": {"notes": ["Through its 6 S, Na shares edges with 3 Na, 4 Rh and 2 Np, and corners with 4 Rh and 2 Np. Through its 6 S, Rh shares edges with 4 Na, 3 Rh and 3 Np, and corners with 4 Na. Through its 6 S, Np shares edges with 4 Na and 6 Rh, and corners with 4 Na.", "The magnetic order is undecided, since the orders that were compared may have ended in different structures or states.", "Its gap is called direct or indirect in the zone of the magnetic cell, which is twice as large as the crystal's primitive cell and folds its bands. r²SCAN puts the filled 5f levels of neptunium too high and the empty ones too low, so the real gap may be much wider than r²SCAN's.", "Its bands and formation energy have no values with spin–orbit coupling, since the further runs for that didn't find the crystal's gap again, even without the coupling. In r²SCAN their gaps are 0.80 eV with it and 1.06 eV without it, on their own k-mesh."]}, "run_times": {"relaxation_and_ground_state": ["The learned potential PET-OMat, first guess at the structure, which DFT may not use (11 atoms): 11 s on 4 vCPUs (AMD EPYC).", "r²SCAN single point, 10 runs: from 10 s (11 atoms, 30 k-points, light settings) to 2.5 min (22 atoms, 20 k-points, spin-polarised, light settings) on 4 vCPUs, summing to 11 min.", "r²SCAN single point, 4 runs (spin-polarised): from 37 s (22 atoms, 18 k-points, light settings) to 9.2 min (22 atoms, 90 k-points) on 16 vCPUs, summing to 13 min.", "r²SCAN relaxation (11 atoms, 100 k-points, spin-polarised, 5 steps): 55 s on 16 vCPUs (AMD EPYC).", "r²SCAN relaxation (22 atoms, 90 k-points, spin-polarised, 6 steps): 27 min on 32 vCPUs (Intel Xeon).", "r²SCAN relaxation, with its SCF unconverged (22 atoms, 90 k-points, spin-polarised): 4.9 min on 16 vCPUs (AMD EPYC).", "r²SCAN single point with band energies, 4 runs (22 atoms, spin-polarised): from 82 s (32 k-points, bands at 16 k-points) to 3.3 min (90 k-points, bands at 45 k-points) on 16 vCPUs, summing to 10 min.", "r²SCAN+SOC single point with band energies (22 atoms, 32 k-points, bands at 16 k-points): 9.9 min on 16 vCPUs (AMD EPYC).", "Together these used 26 vCPU-hours."]}}